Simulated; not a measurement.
{"formula": "TiFe4Al", "space_group": "F-43m", "property": "plasma frequency and Fermi velocity", "method": {"name": "r²SCAN", "program": "The DFT code and BoltzTraP2 26.3.1", "known_error": "In our tests on 28 metals, its plasma frequencies missed the measured ones by 13% in the median and were mostly too high, most of all in the magnets Fe and FeSn, at 1.7 and 2.6 times the measured."}, "notes": ["BoltzTraP2 interpolated the bands from 104 irreducible k-points. The sums over the Fermi surface are at 300 K, without spin–orbit coupling. The plasma frequency is Drude's, unscreened. All electrons are taken to have one mean free path λ, which isn't calculated. Correlations that make electrons heavier are left out.", "These are the figures of the magnetic order that is given, and can change much with that order.", "The remaining notes are on the crystal's structure and ground state.", "r²SCAN puts the magnetic metals Cr, Fe and Co too low in energy beside many of their compounds, so one that has been made can seem unstable, most of all where that element is among its competing phases.", "r²SCAN can give a metal moments that are too large, or that the real one lacks, and can choose the wrong order."], "values": {"plasma_frequency_eV": 3.67, "rms_fermi_velocity_1e5_m_per_s": 4.08, "resistivity_times_mean_free_path_1e-16_ohm_m2": 15.7, "spin_polarisation_of_current_percent": 50}, "structure": {"cell": {"a": 6.74}, "sites": [["Ti", "4a", 0, 0, 0], ["Fe", "16e", 0.6242, 0.6242, 0.6242], ["Al", "4c", 0.25, 0.25, 0.25]], "relaxed_in": "r²SCAN", "starting_structure": "a calculated one from the Alexandria database"}, "ground_state": {"method": "r²SCAN", "program": "dft", "energy_above_hull_meV_per_atom": 27, "magnetic_order": "ferrimagnetic"}, "notes_on_the_results": {"notes": ["The mean plasma frequency is 3.18 eV for the majority spin and 1.83 eV for the minority spin, which add in squares. In these sums the two spins have 0.30 and 0.10 states per eV and atom, with root-mean-square velocities of 4.09 and 4.06 × 10⁵ m/s. With one relaxation time, the current's spin polarisation is 50%, in favour of the majority spin."]}, "run_times": {"this_property": ["r²SCAN single point with band energies, 2 runs (6 atoms, 11×11×11 k-mesh, spin-polarised): 19 s (bands at 45 k-points) and 26 s (bands at 104 k-points) on 4 vCPUs (AMD EPYC).", "r²SCAN single point with band energies (6 atoms, 11×11×11 k-mesh, bands at 320 k-points, spin-polarised): 19 s on 16 vCPUs (AMD EPYC).", "BoltzTraP2, band interpolation and Boltzmann transport, 2 runs (6 atoms, 12 bands): 10 s (104 irreducible k-points) and 15 s (45 irreducible k-points) on 4 vCPUs (Intel Xeon).", "Together these used 9.7 vCPU-minutes."]}}